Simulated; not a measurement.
{"formula": "RuZn3", "space_group": "Pm-3m", "property": "orbital make-up of the electronic states", "method": {"name": "r²SCAN, with Löwdin's projections of the states", "program": "our DFT code", "known_error": "In our tests on 61 crystals, our DFT code and VASP agreed within 0.05 eV on a centre and 1 point on a share nine times in ten, but another choice of orbitals often changes a share by 10 to 60% of itself, and typically moves a centre by 0.1 eV, or by 0.3 for an early metal's d and 0.7 for a metal's p."}, "notes": ["Our DFT code projects the states on free atoms' orbitals, made orthogonal by Löwdin's method, and our own script averages over energy, so counts and shares are approximate.", "A shell's centre is the mean energy of the middle 80% of its filled states, over all its element's atoms, and its marks are the means around their 10% and 90% points. Its count includes its share of the bonds, so a formally empty shell has one too.", "In our tests against measurement (in arXiv:1505.05245 and arXiv:2007.11150), r²SCAN put the d states of Zn and Cd 1.6 to 3.2 eV too high.", "Energies are from the Fermi level, and states are counted down to −12 eV, or −17 for Zn 3d. A shell may have gaps between its marks, so its centre is a mean and needn't be a level. Weight in a distant band can pull a mark far out, and the centre too.", "Densities of states are of both spins, and are converged to about 5%, except beside narrow peaks and in dips. Those at the Fermi level are averaged over about 0.1 eV, so beside a steep edge they take in its tail.", "The rest of the states lies in shells that aren't named, such as most elements' outer s, or in no orbital, as between the atoms. Most metals' empty p shells aren't projected on, so their neighbours' counts and shares take in part of that weight."], "structure": {"cell": {"a": 3.766}, "sites": [["Ru", "1a", 0, 0, 0], ["Zn", "3c", 0, 0.5, 0.5]], "relaxed_in": "r²SCAN", "starting_structure": "a calculated one from the Open Quantum Materials Database"}, "values": {"filled_shells": {"Ru 4d": {"electrons_per_atom": 8.1, "centre_eV": -2.1, "lower_mark_eV": -5.0, "upper_mark_eV": -0.4}, "Zn 3d": {"electrons_per_atom": 10.0, "centre_eV": -7.72, "lower_mark_eV": -8.4, "upper_mark_eV": -7.1}}, "states_at_the_fermi_level_per_eV_per_atom": 0.33, "mean_states_per_eV_per_atom_in_ranges_from_the_fermi_level": {"−1.5 to 0 eV": 0.47, "−0.3 to 0 eV": 0.53, "0 to 0.3 eV": 0.26, "0 to 1.5 eV": 0.37}, "shares_at_the_fermi_level_percent": {"Ru 4d": 60, "Zn 3d": 2, "the rest": 38}, "states_at_the_fermi_level_per_eV_per_atom_of_its_element": {"Ru 4d": 0.79, "Zn 3d": 0.008}}, "ground_state": {"method": "r²SCAN", "program": "our DFT code", "energy_above_hull_meV_per_atom": 0, "magnetic_order": "none"}, "notes_on_the_results": {"notes": ["Within 1.5 eV of the Fermi level the density of states, per eV and atom and averaged over about 0.1 eV, is highest (1.07) at −0.45 eV. It stays above half of that from −0.62 to −0.18 eV. Within 1.5 eV of the Fermi level it is lowest (0.23) at +0.30 eV."]}, "run_times": {"this_property": ["Our DFT code, r²SCAN single point with density of states (4 atoms, 10×10×10 k-mesh, 17×17×17 k-mesh for the density of states): 6 s on 4 vCPUs (AMD EPYC)."]}}